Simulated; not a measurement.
{"formula": "LaNi2O4", "space_group": "C2/c", "property": "electric field gradients and quadrupole couplings", "method": {"name": "r²SCAN+U (U = 2.4 eV on Ni)", "program": "our DFT code", "known_error": "In our tests on 74 crystals, none a known magnet or with a U, 83 quadrupole couplings lay typically 10% from the measured ones, but small ones can be far off, and in four salts with nearly degenerate d orbitals Fe's Mössbauer splittings were mostly 1.6 to 3 times too large."}, "notes": ["The gradients are for atoms at rest. Vzz is the tensor's principal value of largest size. A coupling is the size of eQVzz/h, for the isotope's tabulated quadrupole moment Q (Stone, IAEA, INDC(NDS)-0833, 2021). A site's number counts its element's sites in the structure's order.", "The gradients are those of the magnetic state, whose order, uneven filling of the orbitals or slight distortion can give a site a gradient or an asymmetry that the structure's symmetry forbids. Where it makes a site's atoms differ, the largest is given. An NQR line leaves out the hyperfine field of that order, which would split it.", "The remaining notes are on the crystal's structure and ground state.", "In our tests on oxides of divalent Mn or Ni, the gap in r²SCAN with a U was mostly too narrow, by up to 1.8 eV.", "r²SCAN+U can choose the wrong magnetic order, or give one to a crystal that really has none.", "With a U, an order of the d orbitals can distort a crystal far more than it really does."], "caution": "Some of these results are doubtful; see the notes after them.", "values": {"sites": {"La": {"Vzz_1e21_V_per_m2": -11.0, "asymmetry": 0.69, "Vzz_axis": "along b", "isotope": "139La", "quadrupole_coupling_size_MHz": 54.7, "highest_NQR_line_MHz": 11.1}, "Ni1": {"Vzz_1e21_V_per_m2": -13.6, "asymmetry": 0.52, "isotope": "61Ni", "quadrupole_coupling_size_MHz": 53.3, "highest_NQR_line_MHz": 27.8}, "Ni2": {"Vzz_1e21_V_per_m2": 14.4, "asymmetry": 0.49, "isotope": "61Ni", "quadrupole_coupling_size_MHz": 56.3, "highest_NQR_line_MHz": 29.2}, "O1": {"Vzz_1e21_V_per_m2": 7.29, "asymmetry": 0.29, "isotope": "17O", "quadrupole_coupling_size_MHz": 4.51, "highest_NQR_line_MHz": 1.33}, "O2": {"Vzz_1e21_V_per_m2": 6.46, "asymmetry": 0.82, "isotope": "17O", "quadrupole_coupling_size_MHz": 4.0, "highest_NQR_line_MHz": 1.09}}}, "structure": {"cell": {"a": 7.595, "b": 9.852, "c": 5.862, "beta": 129.94}, "sites": [["La", "4e", 0, 0.3708, 0.25], ["Ni", "4a", 0, 0, 0], ["Ni", "4c", 0.25, 0.25, 0], ["O", "8f", 0.1054, 0.1795, 0.5988], ["O", "8f", 0.2143, 0.4338, 0.8058]], "relaxed_in": "r²SCAN+U (U = 2.4 eV on Ni)", "starting_structure": "a guess, made by putting other elements into another crystal's structure, and relaxing or resizing it with learned potentials"}, "ground_state": {"method": "r²SCAN+U", "program": "our DFT code", "energy_above_hull_meV_per_atom": 148, "magnetic_order": "ferromagnetic"}, "notes_on_the_results": {"notes": ["The gradient at Ni1 and Ni2 is less sure than the known error says. In our repeats of gradients over 0.3 × 10²¹ V/m² that passed our other checks, our DFT code's and VASP's sizes differed by over a quarter at 17 of 48 sites of Ni and 12 of 44 of Ir, against 4% of all others.", "Where the asymmetry is near 1, Vzz's sign and axis say little.", "The remaining notes are on the crystal's structure and ground state.", "The crystal's relaxation began in space group I4_1/a with 14 atoms in the primitive cell, and didn't keep that symmetry.", "The gap depends on the magnetic order: on the k-points of the final runs in r²SCAN+U, an order with opposed spins at +1.3 meV per Ni has a gap about 0.4 eV wider than the given order's.", "The electrons with a U may settle in several states, and this is the lowest that a search found in this cell."]}, "run_times": {"this_property": ["Our DFT code, r²SCAN+U single point with electric field gradients (14 atoms, 252 k-points, spin-polarised): 52 s on 16 vCPUs (AMD EPYC)."]}}